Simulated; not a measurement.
{"formula": "Zr2V2C3", "space_group": "C2/m", "property": "vacancy", "of": {"defect": "Zr vacancy", "ends_as": "V on Zr's site, 4.4 Å from a vacancy of V", "charge": 0}, "method": {"name": "r²SCAN supercell, relaxed in a fixed cell", "program": "dft", "known_error": "In 25 pure metals the vacancy's energy was 0.3 eV from the measured one on average and up to 1.1 eV off; no alloy or metallic compound was checked, and of magnetic compounds only two oxides, whose O vacancies were 0.3 and 0.9 eV too high."}, "notes": ["It is in a supercell of 63 atoms that repeats every 9.5 Å.", "In the compound the chemical potential of Zr is at most its element's, and wherever it is lower, the vacancy costs less by as much."], "values": {"formation_energy_with_its_atom_put_in_its_element_eV": 5.73, "the_same_with_no_atom_moved_eV": 6.91, "element_as": "ω-Zr (space group P6/mmm, lower in r²SCAN than its usual form)", "change_of_net_moment_muB": 0.0}, "structure": {"cell": {"a": 10.905, "b": 3.175, "c": 5.309, "beta": 108.89}, "sites": [["Zr", "4i", 0.3882, 0, 0.162], ["V", "4i", 0.1519, 0, 0.3388], ["C", "2a", 0, 0, 0], ["C", "4i", 0.2476, 0, 0.7356]], "relaxed_in": "r²SCAN", "starting_structure": "a calculated one, made by putting other elements into a structure from the Materials Project or the Crystallography Open Database and relaxing it with the learned potential PET-OMat"}, "ground_state": {"method": "r²SCAN", "program": "dft", "energy_above_hull_meV_per_atom": 4, "magnetic_order": "none"}, "notes_on_the_results": {"notes": ["Relaxing moves the nearest atoms: 5 C by 0.04 to 0.30 Å inwards. One V atom moves into the empty site and leaves its own, so the defect is an antisite, 4.4 Å from a vacancy of V. The distances that shorten by 0.4 Å or more, to under 3.6 Å, are 1 C–V from 4.86 to 2.02 Å, 1 V–V from 6.72 to 2.80 Å, 1 V–V from 5.00 to 2.81 Å, 1 V–Zr from 7.03 to 3.12 Å, 1 C–V from 4.96 to 2.18 Å, 1 C–V from 6.69 to 2.18 Å and 6 more, which may include new bonds.", "A learned potential (PET-OMat) gave DFT its first guess, and found no other low minimum by pushing the atoms around this vacancy. The potential also relaxed nearby atoms of other elements into the empty site. Only its lowest result was a further starting structure for DFT, with one V moved in from 4.4 Å away, though the nearest V lies at 3.0 Å. That led to the lowest form. No run began with a new bond between the anions around the site that the V left, which might lower the form with the moved V. A form with the site still empty could persist behind a barrier, which wasn't calculated. Such a search can miss a still lower form. Also relaxed: the same site from its first guess, 0.71 eV higher (its largest move is C's 0.08 Å)."]}, "run_times": {"this_property": ["The learned potential PET-OMat, relaxations of a supercell with a vacancy (62 atoms, 1 defect position): 29 s on 16 vCPUs (AMD EPYC).", "r²SCAN relaxation in a fixed cell (62 atoms, 3×3×3 k-mesh, 5 steps): 37 s on 16 vCPUs (AMD EPYC).", "r²SCAN single point, 4 runs (62 atoms): from 27 s (3×3×3 k-mesh) to 3.1 min (180 k-points) on 16 vCPUs (AMD EPYC), summing to 5.7 min.", "r²SCAN single point, 2 runs (7 atoms): 5 s (243 k-points) and 24 s (1,620 k-points) on 4 vCPUs.", "r²SCAN single point, 3 runs (62 atoms): from 5.0 min (3×3×3 k-mesh, spin-polarised) to 8.4 min (180 k-points) on 16 vCPUs (Intel Xeon), summing to 19 min.", "r²SCAN relaxation in a fixed cell, 2 runs (3×3×3 k-mesh, 5 steps): 63 s (63 atoms) and 3.3 min (62 atoms) on 16 vCPUs (Intel Xeon).", "Together these used 8.0 vCPU-hours.", "Its runs, timed or not, include those on the perfect crystal, but not any shared ones behind its element's energy.", "Besides those, the learned potential PET-OMat, relaxations with an atom of another element moved into the empty site: 7 min on 16 vCPUs (AMD EPYC), for 64 vacancies at once."]}}